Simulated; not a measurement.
{"fragment": "H2O", "formula": "H2O", "covered_by": "PhEt*, 2 in the cell, or 1.2 a nm²", "abbreviations": {"PhEt": "ethylbenzene, C8H10"}, "face": "Mo(321)", "about": "Part of a network of reactions for the thermal atomic layer deposition of Mo on itself. The slab was cut from the crystal at rev-vdW-DF2's lattice (a = 3.149 Å), and is 8.2 Å thick, with its lowest 45% of atoms held. It has narrow (110) terraces, between close-packed steps. In rev-vdW-DF2's tests of this slab with Cl, CO and an adatom, a finer k-mesh than the energies' moved an energy of adsorption by up to 0.02 eV (0.9%), a wider cell (where the site was the same) by 0.010 eV (0.5%), and more held layers by 0.007 eV (0.4%), where the percentages are of those energies' mean size.", "method": "Plane-wave PAW DFT in our DFT code. rev-vdW-DF2 made the structures and vibrations, from starts that learned potentials proposed, and r²SCAN+rVV10, optB88-vdW and RPBE are single points on those structures. optB88-vdW is close kin to rev-vdW-DF2, so their agreement shows little. RPBE has no dispersion, so it binds large fragments too weakly, to the slab and to each other. A star marks what is adsorbed. Energies are electronic, with no zero-point energy unless they say so. PET-MAD ran with D3 dispersion. The slab is Mo99, with its lowest 45 atoms held, in a cell of 1.67 nm² by 27.5 Å, with a dipole correction. Its k-mesh is 2×2 shifted for structures and 2×2 shifted for energies, which are extrapolated from a Gaussian smearing of 0.2 eV. Each energy had a search for lower electronic states. rev-vdW-DF2's also tested for a magnet, and the other methods have spin only where it found one. In a bond or a structure the slab's atoms are marked (s) and the layer's (l), and z is from the slab's highest atom under the layer alone. Atoms count as bonded within 1.22 times the sum of their covalent radii plus 0.1 Å, and hollows of different stacking aren't told apart. Wavenumbers are with the slab held still, so by the reduced mass the stretch of a bond to one of its atoms is too low, by up to about half where that atom is much the lighter. The layer is held still too, so the stretch of a heavy atom's bond to one of its light atoms can be several times too low. The layer's copies are spectators, and whatever the equation names is added to them. Every structure has that same count, which stay whole on the slab but are arranged anew, and its energy is taken against the layer alone, as its own search arranged it, which needn't be the lowest way. What is added can squeeze the spectators into the rest of a small cell, which can cost more than on a wide face at this coverage. Only a metal atom that is added, bare or in a complex, may bond to spectators, and not if one of its ligands is their like. Any other bond to one counts as another species, and so as another step. Whether such a layer would form, or last at a process's temperature, isn't tested here.", "the_layer_alone_in_rev-vdW-DF2": {"copies_by_their_bonds": {"C to 1 Mo (×2); C to 2 Mo (×4)": 1, "C to 1 Mo (×3); C to 2 Mo (×4); H to 1 Mo": 1}}, "known_errors": ["Against 9 binding energies of H, O and small molecules on Ru, Rh and Ir, derived from measurements, the mean absolute error was 0.33 eV (29% of the mean size) in rev-vdW-DF2, 0.49 (43%) in r²SCAN+rVV10, 0.33 (29%) in optB88-vdW and 0.29 (25%) in RPBE. In rev-vdW-DF2, all of them were too strong. RPBE's error is mostly that of NH₃ and two alkanes, which it binds too weakly or not at all. In rev-vdW-DF2, 7 differences between them of over 0.2 eV (0.61 on average) were 25% off, and 100% had the right sign. So rev-vdW-DF2 missed our pass mark (0.2 eV and 25%, with differences under 50% off and 85% right in sign). Trends between faces are barely tested. No measured case had a halogen, a precursor or a large ligand, or was on Mo or a compound.", "That check is of clean faces. Among spectators only two values were checked, water's binding among O on Ru and CO's barrier to burning among O on Rh (with 0.44 of a layer, against the measured 0.5), and the mean absolute error was 0.18 eV (20% of the mean size) in rev-vdW-DF2, 0.33 (37%) in r²SCAN+rVV10, 0.18 (21%) in optB88-vdW and 0.27 (30%) in RPBE. These are too few for a pass.", "A lower arrangement may exist. A fragment that is no step's reactant has seldom had such a start.", "Of 161 random states and tops on covered faces, a search twice as long from another seed found one lower by over 0.1 eV for 29 (18%), by 1.12 eV at most, and only a higher one for 25. It found one for 1 of the 2 that had none.", "In 14 random cases with no spin in the narrower cells, VASP's r²SCAN+rVV10 gave the saddles' heights over their two ends within 0.008 eV of this program's on average (1.0% of their mean size), and 0.04 eV at worst."], "search": "The learned potential PET-MAD relaxed 65 starts, and then 32 changes to the lowest. Another learned potential relaxed the lowest again. DFT relaxed 4 of the proposed structures.", "reaction": "H2O(g) → H2O*", "its_energy_eV": {"covered": {"rev-vdW-DF2": -0.83, "r²SCAN+rVV10": -0.93, "optB88-vdW": -0.85, "RPBE": -0.36, "range": "0.57 eV, 77% of their mean size (0.10 eV without RPBE)", "signs": "agree"}, "clean": {"rev-vdW-DF2": -0.85, "r²SCAN+rVV10": -0.98, "optB88-vdW": -0.85, "RPBE": -0.47}}, "rise_from_the_clean_face_eV": {"rev-vdW-DF2": 0.02, "r²SCAN+rVV10": 0.05, "optB88-vdW": 0.0, "RPBE": 0.11, "range": "0.11 eV, of values near zero (0.05 eV without RPBE)", "signs": "too near zero to tell"}, "in_rev-vdW-DF2": {"bonded": "O to 1 Mo", "bonded_on_the_clean_face": "O to 1 Mo", "bonds_to_the_slab_Å": {"O1–Mo(s)": [2.35]}, "own_bonds_Å": {"O1–H2": 0.98, "O1–H3": 1.0}, "bader_charge_e": -0.08, "bader_charges_e": {"O1": -1.17, "H2": 0.55, "H3": 0.54}, "work_function_eV": {"the_layer_alone": 3.6, "with_it": 3.61}, "wavenumbers_cm-1": "123 133 238 259 533 635 1533 3229 3477", "to_the_nearest_spectators_Å": ["O1–H(l) 2.62", "H2–H(l) 3.33"], "structure_Å": "O1 0.00 0.00 1.78; H2 0.47 0.86 1.64; H3 -0.87 0.16 1.31; Mo(s) 0.96 -1.20 -0.01; H(l) -1.53 -1.93 2.67; H(l) 3.71 0.63 2.41"}, "notes": ["Some of the clean face's values are from a cell of another width."], "run_times": ["a search for a fragment's layers with the learned potential PET-MAD (225 atoms): 5,498 s on 16 vCPUs (AMD EPYC).", "anneals by molecular dynamics, and relaxations with a learned potential, and not DFT (135 atoms): 91 s on one shared H100.", "relaxations with a learned potential, and not DFT, 2 runs (135 to 138 atoms): 1 to 2 s each on one shared H100.", "rev-vdW-DF2 relaxation of a slab in our DFT code, 9 runs (135 to 138 atoms): 321 to 794 s each on 16 vCPUs (AMD EPYC, Intel Xeon).", "rev-vdW-DF2 single point on a slab in our DFT code, with a search for lower electronic states, 3 runs (135 to 138 atoms): 79 to 937 s each on 16 vCPUs (AMD EPYC, Intel Xeon).", "a search for a fragment's poses with the learned potential PET-MAD (102 atoms): 138 s on 16 vCPUs (AMD EPYC).", "a search for a fragment's poses among spectators with the learned potential PET-MAD (138 atoms): 670 s on 16 vCPUs (Intel Xeon).", "r²SCAN+rVV10 single point on a slab in our DFT code, with a search for lower electronic states, 2 runs (135 to 138 atoms): 375 to 502 s each on 16 vCPUs (AMD EPYC, Intel Xeon).", "optB88-vdW single point on a slab in our DFT code, with a search for lower electronic states, 2 runs (135 to 138 atoms): 86 to 120 s each on 16 vCPUs (AMD EPYC, Intel Xeon).", "RPBE single point on a slab in our DFT code, with a search for lower electronic states, 2 runs (135 to 138 atoms): 60 to 141 s each on 16 vCPUs (AMD EPYC, Intel Xeon).", "rev-vdW-DF2 force constants of an adsorbate by finite differences in our DFT code (138 atoms): 995 s on 16 vCPUs (Intel Xeon)."]}